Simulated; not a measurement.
{"formula": "C7H7Cl2NO2S", "space_group": "P-1", "property": "electric field gradients and quadrupole couplings", "method": {"name": "r²SCAN+rVV10", "program": "dft", "known_error": "In our tests on 74 crystals, 83 quadrupole couplings of various elements lay typically 10% from the measured ones, and within 25% four times in five, though small ones can be far off."}, "notes": ["The gradients are for atoms at rest. Vzz is the tensor's principal value of largest size. A coupling is the size of eQVzz/h, for the isotope's tabulated quadrupole moment Q (Stone, IAEA, INDC(NDS)-0833, 2021). A site's number counts its element's sites in the structure's order.", "Our tests had no ²H, and no ¹⁴N in a molecule. Where water or a CH₃, NH₃ or NH₄ group turns, a measured coupling is an average, and can be far smaller.", "The remaining notes are on the crystal's structure and ground state.", "In a crystal of molecules, the gap in r²SCAN+rVV10 was typically 35 to 45% narrower than by G₀W₀ in our tests."], "caution": "Some of these results are doubtful; see the notes after them.", "structure": {"cell": {"a": 5.848, "b": 8.007, "c": 9.909, "alpha": 95.24, "beta": 102.25, "gamma": 88.48}, "sites": [["C", "2i", 0.0098, 0.1818, 0.3384], ["C", "2i", 0.0348, 0.7207, 0.3889], ["C", "2i", 0.1576, 0.3258, 0.5621], ["C", "2i", 0.1827, 0.2783, 0.428], ["C", "2i", 0.1849, 0.8644, 0.6129], ["C", "2i", 0.2064, 0.8174, 0.4779], ["C", "2i", 0.2746, 0.7128, 0.9844], ["H", "2i", 0.0501, 0.6814, 0.2838], ["H", "2i", 0.0355, 0.9861, 0.838], ["H", "2i", 0.3348, 0.3144, 0.3921], ["H", "2i", 0.2891, 0.6286, 0.0662], ["H", "2i", 0.3547, 0.657, 0.9011], ["H", "2i", 0.3584, 0.8555, 0.4426], ["H", "2i", 0.3515, 0.8347, 0.0242], ["O", "2i", 0.1276, 0.168, 0.9763], ["O", "2i", 0.1295, 0.4118, 0.1499], ["N", "2i", 0.0398, 0.1259, 0.2041], ["S", "2i", 0.0263, 0.2565, 0.0833], ["Cl", "2i", 0.3801, 0.4406, 0.6728], ["Cl", "2i", 0.4055, 0.9786, 0.7246]], "relaxed_in": "r²SCAN+rVV10", "starting_structure": "a measured one from the Crystallography Open Database"}, "values": {"sites": {"C1": {"Vzz_1e21_V_per_m2": -2.36, "asymmetry": 0.26}, "C2": {"Vzz_1e21_V_per_m2": 2.52, "asymmetry": 0.24}, "C3": {"Vzz_1e21_V_per_m2": -3.44, "asymmetry": 0.72}, "C4": {"Vzz_1e21_V_per_m2": 2.31, "asymmetry": 0.23}, "C5": {"Vzz_1e21_V_per_m2": 3.19, "asymmetry": 0.95}, "C6": {"Vzz_1e21_V_per_m2": 2.56, "asymmetry": 0.25}, "C7": {"Vzz_1e21_V_per_m2": 2.35, "asymmetry": 0.13}, "H1": {"Vzz_1e21_V_per_m2": 2.85, "asymmetry": 0.08, "isotope": "2H", "quadrupole_coupling_size_MHz": 0.197, "highest_NQR_line_MHz": 0.152}, "H2": {"Vzz_1e21_V_per_m2": 3.11, "asymmetry": 0.2, "isotope": "2H", "quadrupole_coupling_size_MHz": 0.215, "highest_NQR_line_MHz": 0.172}, "H3": {"Vzz_1e21_V_per_m2": 2.88, "asymmetry": 0.07, "isotope": "2H", "quadrupole_coupling_size_MHz": 0.199, "highest_NQR_line_MHz": 0.153}, "H4": {"Vzz_1e21_V_per_m2": 2.72, "asymmetry": 0.03, "isotope": "2H", "quadrupole_coupling_size_MHz": 0.188, "highest_NQR_line_MHz": 0.142}, "H5": {"Vzz_1e21_V_per_m2": 2.78, "asymmetry": 0.04, "isotope": "2H", "quadrupole_coupling_size_MHz": 0.192, "highest_NQR_line_MHz": 0.146}, "H6": {"Vzz_1e21_V_per_m2": 2.85, "asymmetry": 0.07, "isotope": "2H", "quadrupole_coupling_size_MHz": 0.197, "highest_NQR_line_MHz": 0.151}, "H7": {"Vzz_1e21_V_per_m2": 2.78, "asymmetry": 0.03, "isotope": "2H", "quadrupole_coupling_size_MHz": 0.192, "highest_NQR_line_MHz": 0.146}, "O1": {"Vzz_1e21_V_per_m2": 12.0, "asymmetry": 0.19, "isotope": "17O", "quadrupole_coupling_size_MHz": 7.46, "highest_NQR_line_MHz": 2.22}, "O2": {"Vzz_1e21_V_per_m2": 11.8, "asymmetry": 0.12, "isotope": "17O", "quadrupole_coupling_size_MHz": 7.32, "highest_NQR_line_MHz": 2.19}, "N": {"Vzz_1e21_V_per_m2": -10.5, "asymmetry": 0.33, "isotope": "14N", "quadrupole_coupling_size_MHz": 5.18, "highest_NQR_line_MHz": 4.31}, "S": {"Vzz_1e21_V_per_m2": 4.59, "asymmetry": 0.37, "isotope": "33S", "quadrupole_coupling_size_MHz": 7.7, "highest_NQR_line_MHz": 3.94}, "Cl1": {"Vzz_1e21_V_per_m2": 35.0, "asymmetry": 0.13, "Vzz_axis": "towards a neighbouring C", "isotope": "35Cl", "quadrupole_coupling_size_MHz": 69.1, "highest_NQR_line_MHz": 34.7}, "Cl2": {"Vzz_1e21_V_per_m2": 35.3, "asymmetry": 0.09, "Vzz_axis": "towards a neighbouring C", "isotope": "35Cl", "quadrupole_coupling_size_MHz": 69.6, "highest_NQR_line_MHz": 34.9}}}, "ground_state": {"method": "r²SCAN+rVV10", "program": "dft", "energy_above_hull_meV_per_atom": 290, "magnetic_order": "none"}, "notes_on_the_results": {"notes": ["By Löwdin's projections, Cl1's p orbital along the axis of Vzz holds 1.27 electrons, and the two across it 1.94 each on average; Cl2's p orbital along the axis of Vzz holds 1.27 electrons, and the two across it 1.93 each on average. These counts move charge from anions to cations, so they compare only between sites with like neighbours, and to about 0.03 electron. In our tests such counts followed large changes of a gradient, but not always those of about 10%.", "Where the asymmetry is near 1, Vzz's sign and axis say little.", "The remaining notes are on the crystal's structure and ground state.", "Its volume ends 6% smaller than in the measured structure from which it began. The calculation leaves out thermal and zero-point expansion."]}, "run_times": {"this_property": ["r²SCAN+rVV10 single point with electric field gradients (40 atoms, 90 k-points): 19 s on 16 vCPUs (AMD EPYC).", "r²SCAN+rVV10 single point (40 atoms, 90 k-points): 29 s on 16 vCPUs (AMD EPYC).", "Together these used 13 vCPU-minutes."]}}